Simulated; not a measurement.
{"formula": "Ti2Pt2Cu", "space_group": "P4/mbm", "property": "orbital make-up of the electronic states", "method": {"name": "r²SCAN, with Löwdin's projections of the states", "program": "our DFT code", "known_error": "In our tests on 61 crystals, our DFT code and VASP agreed within 0.05 eV on a centre and 1 point on a share nine times in ten, but another choice of orbitals often changes a share by 10 to 60% of itself, and typically moves a centre by 0.1 eV, or by 0.3 for an early metal's d and 0.7 for a metal's p."}, "notes": ["Our DFT code projects the states on free atoms' orbitals, made orthogonal by Löwdin's method, and our own script averages over energy, so counts and shares are approximate.", "A shell's centre is the mean energy of the middle 80% of its filled states, over all its element's atoms, and its marks are the means around their 10% and 90% points. Its count includes its share of the bonds, so a formally empty shell has one too.", "Energies are from the Fermi level, and states are counted down to −12 eV, or −17 for Ti 3d. A shell may have gaps between its marks, so its centre is a mean and needn't be a level. Weight in a distant band can pull a mark far out, and the centre too.", "Densities of states are of both spins, and are converged to about 5%, except beside narrow peaks and in dips. Those at the Fermi level are averaged over about 0.1 eV, so beside a steep edge they take in its tail.", "The rest of the states lies in shells that aren't named, such as most elements' outer s, or in no orbital, as between the atoms. Most metals' empty p shells aren't projected on, so their neighbours' counts and shares take in part of that weight.", "These states are calculated without spin–orbit coupling, which would split Pt 5d."], "structure": {"cell": {"a": 7.318, "c": 2.968}, "sites": [["Ti", "4g", 0.1654, 0.6654, 0], ["Pt", "4h", 0.3643, 0.8643, 0.5], ["Cu", "2b", 0, 0, 0.5]], "relaxed_in": "r²SCAN", "starting_structure": "a calculated one from the Alexandria database"}, "values": {"filled_shells": {"Ti 3d": {"electrons_per_atom": 2.9, "centre_eV": -2.51, "lower_mark_eV": -5.6, "upper_mark_eV": -0.3}, "Pt 5d": {"electrons_per_atom": 8.9, "centre_eV": -4.4, "lower_mark_eV": -5.9, "upper_mark_eV": -2.6}, "Cu 3d": {"electrons_per_atom": 9.8, "centre_eV": -2.49, "lower_mark_eV": -3.6, "upper_mark_eV": -1.9}}, "states_at_the_fermi_level_per_eV_per_atom": 0.62, "mean_states_per_eV_per_atom_in_ranges_from_the_fermi_level": {"−1.5 to 0 eV": 0.57, "−0.3 to 0 eV": 0.68, "0 to 0.3 eV": 0.59, "0 to 1.5 eV": 1.0}, "shares_at_the_fermi_level_percent": {"Ti 3d": 63, "Pt 5d": 14, "Cu 3d": 5, "the rest": 17}, "states_at_the_fermi_level_per_eV_per_atom_of_its_element": {"Ti 3d": 0.99, "Pt 5d": 0.22, "Cu 3d": 0.15}}, "ground_state": {"method": "r²SCAN", "program": "our DFT code", "energy_above_hull_meV_per_atom": 145, "magnetic_order": "none"}, "notes_on_the_results": {"notes": ["Within 1.5 eV of the Fermi level the density of states, per eV and atom and averaged over about 0.1 eV, is highest (2.24) at the upper end of that range. Within 1.5 eV of the Fermi level it is lowest (0.39) at −1.00 eV."]}, "run_times": {"this_property": ["Our DFT code, r²SCAN single point with density of states (10 atoms, 300 k-points, 1,782-point k-mesh for the density of states): 23 s on 16 vCPUs (Intel Xeon)."]}}